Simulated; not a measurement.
{"formula": "Ba2CaReO6", "space_group": "Fm-3m", "property": "optical response and colour of a metal", "method": {"name": "r²SCAN", "program": "dft", "known_error": "In our tests on 21 metals, its reflectance near 633 nm missed the measured one by 4 percentage points in the median, but by 19 to 28 in copper, TiN and AuAl₂, and in an earlier test by 38 in VN."}, "notes": ["The spectrum is that of independent particles, without local fields or spin–orbit coupling. The free electrons' damping isn't calculated, but taken as 0.1 eV. The transitions between bands are smeared by 0.1 eV, and their lifetimes, which would smooth peaks and dips, are left out.", "A reflectance is a flat surface's at normal incidence, and the colour is that of its mirror reflection in daylight. They and ε are means over polarisations. The film is free-standing and has that mean ε, and the sunlight is AM1.5G. The sphere is far smaller than the wavelength, and a value for a range is a mean over photon energy.", "These are the figures of the magnetic order that is given, and can change much with that order. The plasma energy and colour can be far off if the moments are false.", "The lowest plasmon is taken as the first energy at which ε₁ rises through zero with an ε₂ under 2, or under 5 if that zero is sharp. The strongest peak of energy loss can lie far higher.", "The remaining notes are on the crystal's structure and ground state.", "Without a U, r²SCAN can turn an insulating oxide or halide with moments into a metal.", "The magnetic orders were compared without spin–orbit coupling, which is strong on Re, and can change which is lowest.", "r²SCAN can give a metal moments that are too large, or that the real one lacks, and can choose the wrong order."], "caution": "The crystal's structure or ground state is in some doubt; see the notes after the results.", "values": {"unscreened_plasma_energy_of_free_electrons_eV": 1.64, "lowest_plasmon_eV": 0.95, "interband_onset_eV": null, "width_of_clear_window_above_plasmon_eV": 2.34, "reflectance_percent": {"450 nm": 17, "550 nm": 13, "633 nm": 12, "650 nm": 11}, "permittivity_at_633_nm": {"ε1": 4.1, "ε2": 0.04}, "interband_ε2": {"0.5 eV": 1.3, "0.75 eV": 0.2, "1 eV": 0.02, "1.25 eV": 0.0, "1.5 eV": 0.0, "2 eV": 0.0, "3 eV": 0.32, "5 eV": 3.1}, "colour_CIELAB": {"L*": 43, "a*": 0, "b*": -8, "C*": 8}, "sunlight_absorbed_by_an_opaque_piece_percent": 81, "daylight_through_a_10_nm_film_percent": 96, "absorption_of_a_small_sphere_in_water_um2_per_um3": {"400 to 700 nm": 0.27, "700 to 1350 nm": 0.76}, "mean_interband_ε2_from_800_to_2500_nm": 0.17}, "structure": {"cell": {"a": 8.373}, "sites": [["Ba", "8c", 0.25, 0.25, 0.25], ["Ca", "4a", 0, 0, 0], ["Re", "4b", 0.5, 0.5, 0.5], ["O", "24e", 0.2712, 0, 0]], "relaxed_in": "r²SCAN", "starting_structure": "a measured one from the Crystallography Open Database"}, "ground_state": {"method": "r²SCAN", "program": "dft", "energy_above_hull_meV_per_atom": 0, "magnetic_order": "ferromagnetic"}, "notes_on_the_results": {"notes": ["With the transitions between bands, the lowest plasmon lies at 0.95 eV, where the mean ε₁ rises through zero and ε₂, with the free electrons' part, is 0.35.", "Up to 8 eV, the mean ε₂ of the transitions between bands has a local peak of 6.9 at 4.3 eV. It is already over 1 at 0.3 eV, the lowest energy that is looked at, so no onset is given. But it falls under 1 higher up. Counting only energies below 5 eV, it stays there longest from 0.54 eV, and that stretch ends at 3.29 eV. It stays under 1 from the plasmon up to 3.29 eV, which is a clear window of 2.34 eV.", "Between 0.5 and 5 eV, a small sphere of it in water absorbs with its most prominent peak at 0.74 eV, where its cross-section for each volume is 87 μm² per μm³ and ε is −3.3 + 0.86i. The sphere's plasmon needs ε₁ near −3.5 and a small ε₂.", "The remaining notes are on the crystal's structure and ground state.", "The Re ions lie on a symmetry axis and, by a rough count from the net moment, may have their d level partly filled. Uniform strains that split it led to no clearly lower state, but no run started from a Jahn–Teller distortion that alternates from ion to ion. So r²SCAN could have missed a gap that needs such a distortion, or an order of the orbitals or charges."]}, "run_times": {"this_property": ["r²SCAN single point with independent-particle optics (10 atoms, 1,024 k-points, 66 empty bands, spin-polarised): 63 min on 4 vCPUs (AMD EPYC)."]}}